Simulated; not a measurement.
{"formula": "K3YPu2Te6", "space_group": "C2/m", "property": "magnetic ground state among collinear orders", "method": {"name": "r²SCAN+rVV10", "program": "dft", "known_error": "On compounds of Ce, Yb and the actinides in our tests, it told rightly whether a magnet has a net moment or is an antiferromagnet in 29 of 41, and gave moments to 30 of 43 that have no magnetic order. Its competing phases and elements may have used any of our builds. Put on one zero, their energies agreed within 0.13 meV per atom in nine of ten, but about one magnetic run in fifty ended in another state."}, "notes": ["The moments are spins alone, and a site's is that within a sphere whose radius is about 0.4 of its atom's shortest bond.", "A label such as Te1 counts that element's sites, in the structure's order.", "A partly filled 5f shell has several states in r²SCAN, and a calculation can end in one that is up to 0.1 eV per atom above the lowest, with another gap and another ranking of the magnetic orders.", "The moments on plutonium are the spins alone, without the orbital moment, which opposes the spin and is usually as large or larger. The real moments on plutonium, and their order, may be quite different, or they may vanish. With five 5f electrons plutonium's real moment is about 1 μB at most, and with six it is zero, so a larger spin here doesn't mean a larger real moment.", "Spin–orbit coupling, which is left out, splits the 5f bands of plutonium, and may change the band gap markedly.", "With moments on an open 5f shell, the gap in r²SCAN+rVV10 was typically one to two thirds of HSE06's in our tests, both without spin–orbit coupling, which may narrow them."], "caution": "Some of these results are doubtful; see the notes after them.", "structure": {"cell": {"a": 7.874, "b": 13.635, "c": 8.472, "beta": 108.01}, "sites": [["K", "2a", 0, 0, 0], ["K", "4g", 0, 0.3317, 0], ["Y", "2d", 0, 0.5, 0.5], ["Pu", "4h", 0, 0.1664, 0.5], ["Te", "4i", 0.2432, 0, 0.7139], ["Te", "8j", 0.2353, 0.3358, 0.7134]], "relaxed_in": "r²SCAN+rVV10", "starting_structure": "a calculated one from the Alexandria database"}, "values": {"magnetic_order": "antiferromagnetic", "kind_of_order_is_decided_in_this_method": true, "net_moment_μB_per_formula_unit": 0.0, "site_moments_μB": {"Pu": [4.97, -4.97], "Te1": [0.05, -0.05]}, "list_of_orders": [{"order": "the ground state's order (spins opposed in all of the Pu–Pu pairs at 4.54 Å, none at 4.57 Å and half at 8.46 Å)", "energy_meV_per_magnetic_atom": -3.7}, {"order": "spins opposed in none of the Pu–Pu pairs at 4.54 Å, all at 4.57 Å and all at 8.46 Å", "energy_meV_per_magnetic_atom": -1.0}, {"order": "spins opposed in none of the Pu–Pu pairs at 4.54 Å, all at 4.57 Å and none at 8.46 Å", "energy_meV_per_magnetic_atom": -0.9}, {"order": "spins opposed in none of the Pu–Pu pairs at 4.54 Å, none at 4.57 Å and all at 8.46 Å", "energy_meV_per_magnetic_atom": -0.2}, {"order": "parallel spins", "energy_meV_per_magnetic_atom": 0}]}, "ground_state": {"method": "r²SCAN+rVV10", "program": "dft", "energy_above_hull_meV_per_atom": 0}, "notes_on_the_results": {"notes": ["By their coarse meshes of k-points, the list's energies can be several meV off.", "Spins are opposed in 2/3 of the Pu–Pu pairs at 4.55 Å.", "This is the lowest state found from 11 collinear starts. The list's distances and energies, per Pu, are from rougher runs with fewer k-points, on the structure relaxed from parallel spins. With the two compared states relaxed and with the full k-points, this state lies 5.6 meV per Pu below parallel spins. The list leaves out further states, from +2.2 up.", "A further run with spin–orbit coupling didn't finish."]}}